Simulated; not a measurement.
{"material": "amorphous SiO₂/largely crystalline HfO₂ with an oxide layer of 50% B and 50% Bi", "family": "dipole layers between amorphous silica and largely crystalline hafnia", "design": {"dopant": "Bi", "codopant": "B", "share": 50}, "added_cations_1e14_per_cm2": {"B": 3.63, "Bi": 3.63}, "method": "Learned potentials made this structure. NEP89 quenched the two films, and PET-MAD relaxed them, and then, with every mass set to 25 u, melted the middle of the stack at 5000 K, held it at 3200 K for 4.5 ps, cooled it to 1400 K in 9 ps and then to 100 K, and relaxed it. r²SCAN at 500 eV (PAW, Γ point, dipole correction) then relaxed it for up to 12 steps, towards 0.12 eV/Å. Atoms tagged 0 stayed where the potentials put them, and those tagged 2 moved as one body. The undoped stacks' and crystalline oxides' values were calculated beforehand in the DFT code, with the same PAW files. A threshold shift is the vacuum step of a blank, which is the same stack with a layer of HfO₂, less this stack's.", "check_against_measurements": "This method missed its check: for six elements, differences between mean shifts were 0.32 V off, where 0.25 was allowed and predicting no change gives 0.44. That supports a large change's direction, and not its size. The other quantities are unchecked. No measured shift was compared for B. No measured shift was compared for Bi.", "limits": "There is no silicon channel, gate metal or fixed charge, and the layer was put at the interface by hand. The potentials have no explicit long-range electrostatics. PET-MAD's energies favour large dipoles more than r²SCAN's do, so it probably exaggerates differences between layers. The slab's free faces can set its gap. The melt's height is fixed by an assumed volume for each oxide, which the added thickness mostly repeats.", "note": "This is one small glass. Its step scatters from glass to glass by 0.6 to 1.2 V, depending on the layer, so only the mean of many is a prediction. A state's shares are as the DFT code divides it among the atoms, and another division would give other shares.", "zero_of_the_shifts": "The blank only adds HfO₂ to HfO₂, which should shift nothing, yet its vacuum step lies 0.26 ± 0.05 V from that of the stack with no layer, for an unknown cause. So the zero of these shifts is unsure by about that much, and those from the blank were mostly more negative than the measured ones.", "threshold_shift_of_all_cells_V": {"mean": -0.601, "standard_error": 0.066, "cells": 128, "mean_from_the_stack_with_no_layer": -0.336}, "r2SCAN": {"vacuum_step_hafnia_less_silica_eV": -0.561, "slab_gap_eV": 2.936, "highest_filled_state_shares": {"O": 0.87, "Si": 0.0, "Hf": 0.03, "B": 0.0, "Bi": 0.09}, "lowest_empty_state_shares": {"O": 0.39, "Si": 0.01, "Hf": 0.02, "B": 0.01, "Bi": 0.57}, "threshold_shift_V": -1.3, "largest_force_left_eV_per_angstrom": 0.094, "dopants": {"B": {"effective_coordination_number": 2.96, "oxygen_bond_angstrom": 1.376, "share_of_its_oxygens_on_Si": 0.0, "share_of_its_oxygens_on_Hf": 0.82}, "Bi": {"effective_coordination_number": 3.49, "oxygen_bond_angstrom": 2.175, "share_of_its_oxygens_on_Si": 0.23, "share_of_its_oxygens_on_Hf": 0.69}}, "Si_O_Si_bridges": 47, "oxygens_on_one_Si": 2, "O_O_bonds": 0}, "structure_from_the_learned_potentials": {"cell_angstrom": [10.5, 10.5, 29.0], "elements": "O O O O Si O Si O O O O O Si O O Si Si Si O Si Si O O O Si O Si O O Si O O O Si O O O O O Si Si O O Si O O O O O Si Si O O O O O O Si Si O Si O O O Si Si O O Si O O Si O Hf Hf O O O O O O O O O O O O Hf O O Hf Hf O O O Hf Hf O O Hf O Hf Hf O Hf Hf Hf Hf O O Hf O Hf O O O O O O O O O O Hf O O O O Hf Hf Hf Hf O O O O Hf O Hf O O Hf O O O O O B Bi Bi Bi B O B O O O O O O B Bi O O", "tags": "01001111001000010100011011110001001000001110110010001011111100011010110121211222221112211222122211121112112111222212111121112122211212222221211111111111111111111111", "positions_angstrom": [[7.958, 3.794, 7.538], [6.048, 8.392, 9.916], [5.118, 6.359, 5.238], [9.864, 5.05, 5.987], [2.898, 9.708, 9.412], [0.742, 2.826, 9.621], [3.374, 4.415, 10.962], [6.325, 9.984, 11.878], [9.252, 0.925, 7.689], [0.346, 1.408, 5.556], [4.866, 4.054, 11.554], [6.62, 9.999, 7.552], [1.799, 3.466, 8.5], [5.679, 4.941, 7.327], [5.818, 0.955, 5.379], [0.249, 7.684, 11.96], [1.825, 1.175, 6.234], [5.984, 8.439, 11.546], [1.164, 7.209, 6.445], [4.845, 2.131, 5.93], [5.746, 4.946, 5.694], [6.438, 3.682, 9.588], [6.721, 2.199, 11.693], [1.703, 10.051, 6.239], [0.912, 1.322, 10.173], [2.737, 4.926, 17.8], [8.115, 6.335, 11.638], [7.482, 4.84, 11.714], [5.318, 7.782, 7.567], [0.31, 5.913, 7.019], [3.46, 8.271, 5.893], [2.315, 3.842, 12.043], [8.858, 8.914, 8.718], [5.643, 9.071, 8.501], [2.86, 8.782, 10.706], [2.117, 8.838, 8.318], [7.311, 4.863, 5.229], [4.976, 3.59, 5.178], [1.847, 2.175, 7.522], [2.095, 8.552, 6.72], [9.425, 7.504, 9.285], [10.493, 9.178, 12.545], [7.757, 0.526, 9.983], [9.296, 1.217, 6.06], [9.569, 6.612, 12.377], [3.1, 3.836, 9.427], [4.357, 10.012, 8.819], [9.771, 6.56, 8.044], [8.297, 6.664, 10.067], [6.4, 3.652, 8.011], [5.002, 7.804, 5.967], [8.697, 2.614, 5.484], [0.161, 7.741, 10.325], [8.28, 0.032, 5.51], [10.319, 0.212, 9.818], [8.782, 0.609, 12.39], [3.32, 6.042, 10.803], [8.94, 0.02, 8.996], [7.366, 0.713, 11.592], [1.764, 7.278, 12.448], [6.719, 10.214, 5.914], [3.318, 1.574, 5.656], [5.481, 2.404, 7.44], [0.792, 1.288, 11.81], [10.31, 0.269, 12.738], [8.514, 4.124, 6.041], [2.341, 0.674, 9.795], [6.064, 8.851, 5.29], [6.418, 3.71, 11.19], [7.098, 7.465, 12.212], [1.253, 4.799, 7.751], [3.14, 7.453, 11.569], [6.252, 2.469, 21.999], [8.721, 9.554, 19.703], [7.716, 2.467, 23.391], [6.177, 0.844, 16.464], [10.176, 4.128, 20.114], [0.998, 5.969, 22.002], [0.999, 9.474, 21.998], [1.001, 2.472, 22.008], [8.974, 9.482, 21.801], [3.763, 7.723, 23.758], [9.971, 9.395, 18.134], [8.89, 2.71, 15.03], [0.137, 5.998, 18.334], [6.569, 4.215, 23.821], [3.726, 9.484, 21.802], [10.421, 1.842, 15.916], [0.452, 0.806, 14.109], [3.761, 4.221, 23.768], [5.139, 7.718, 22.292], [7.721, 5.966, 23.39], [10.12, 7.795, 20.125], [1.324, 7.722, 23.811], [8.977, 2.47, 21.809], [5.133, 0.72, 22.291], [6.266, 4.143, 18.55], [6.317, 4.398, 16.494], [4.556, 0.763, 20.146], [10.383, 0.722, 22.293], [1.987, 1.988, 18.787], [6.104, 7.92, 18.337], [3.54, 9.264, 19.758], [6.574, 7.717, 23.817], [3.466, 5.987, 19.599], [6.105, 0.799, 18.538], [7.721, 9.471, 23.387], [3.606, 2.656, 19.776], [10.004, 0.747, 20.141], [7.786, 5.699, 17.748], [2.471, 5.969, 23.387], [6.248, 9.469, 22.002], [2.47, 2.471, 23.396], [9.008, 4.221, 23.765], [2.314, 4.274, 20.115], [1.317, 0.719, 23.82], [1.944, 10.069, 18.845], [6.687, 0.73, 13.992], [5.098, 5.973, 18.239], [7.475, 0.689, 20.031], [9.008, 0.719, 23.766], [2.265, 7.629, 20.063], [4.886, 4.294, 20.155], [8.921, 5.985, 19.615], [6.566, 0.72, 23.817], [0.499, 8.434, 16.39], [3.759, 0.722, 23.764], [1.32, 4.223, 23.822], [10.386, 7.722, 22.289], [8.888, 2.422, 19.648], [0.951, 7.908, 18.403], [10.385, 4.219, 22.297], [7.662, 7.615, 19.644], [8.976, 5.972, 21.805], [9.013, 7.723, 23.758], [3.728, 5.967, 21.805], [2.47, 9.474, 23.386], [3.726, 2.474, 21.81], [5.133, 4.216, 22.296], [7.428, 2.445, 18.251], [6.25, 5.965, 22.006], [1.026, 4.111, 18.517], [4.882, 7.672, 20.122], [4.905, 2.541, 18.257], [4.889, 9.562, 18.329], [5.738, 7.724, 16.366], [1.338, 0.746, 16.888], [8.12, 3.786, 14.799], [5.687, 2.284, 14.883], [2.225, 2.271, 13.505], [7.227, 9.79, 15.481], [10.154, 9.417, 16.738], [7.362, 9.579, 18.022], [7.522, 5.096, 16.518], [1.283, 3.128, 15.084], [6.986, 3.683, 14.052], [4.588, 7.878, 12.219], [10.115, 2.796, 17.796], [7.702, 4.327, 19.949], [9.403, 10.368, 16.029], [1.73, 0.757, 18.154], [4.016, 6.37, 16.365], [8.403, 4.979, 15.495], [2.977, 7.519, 17.807]]}, "structure_after_r2SCAN": {"cell_angstrom": [10.5, 10.5, 29.0], "elements": "O O O O Si O Si O O O O O Si O O Si Si Si O Si Si O O O Si O Si O O Si O O O Si O O O O O Si Si O O Si O O O O O Si Si O O O O O O Si Si O Si O O O Si Si O O Si O O Si O Hf Hf O O O O O O O O O O O O Hf O O Hf Hf O O O Hf Hf O O Hf O Hf Hf O Hf Hf Hf Hf O O Hf O Hf O O O O O O O O O O Hf O O O O Hf Hf Hf Hf O O O O Hf O Hf O O Hf O O O O O B Bi Bi Bi B O B O O O O O O B Bi O O", "tags": "01001111001000010100011011110001001000001110110010001011111100011010110121211222221112211222122211121112112111222212111121112122211212222221211111111111111111111111", "positions_angstrom": [[7.958, 3.794, 7.538], [6.045, 8.425, 9.929], [5.118, 6.359, 5.238], [9.864, 5.05, 5.987], [2.892, 9.722, 9.413], [0.742, 2.822, 9.624], [3.356, 4.433, 10.974], [6.276, 10.049, 11.887], [9.252, 0.925, 7.689], [0.346, 1.408, 5.556], [4.854, 4.068, 11.532], [6.62, 9.999, 7.552], [1.799, 3.466, 8.5], [5.679, 4.941, 7.327], [5.818, 0.955, 5.379], [0.225, 7.734, 11.985], [1.825, 1.175, 6.234], [5.958, 8.493, 11.56], [1.164, 7.209, 6.445], [4.845, 2.131, 5.93], [5.746, 4.946, 5.694], [6.456, 3.684, 9.586], [6.748, 2.241, 11.703], [1.703, 10.051, 6.239], [0.9, 1.326, 10.209], [2.527, 5.159, 17.972], [8.092, 6.376, 11.656], [7.453, 4.884, 11.729], [5.318, 7.782, 7.567], [0.31, 5.913, 7.019], [3.46, 8.271, 5.893], [2.3, 3.877, 12.059], [8.858, 8.914, 8.718], [5.643, 9.071, 8.501], [2.837, 8.804, 10.707], [2.117, 8.838, 8.318], [7.311, 4.863, 5.229], [4.976, 3.59, 5.178], [1.847, 2.175, 7.522], [2.095, 8.552, 6.72], [9.423, 7.505, 9.294], [10.492, 9.232, 12.583], [7.737, 0.536, 9.956], [9.296, 1.217, 6.06], [9.537, 6.671, 12.404], [3.087, 3.856, 9.432], [4.357, 10.012, 8.819], [9.771, 6.56, 8.044], [8.293, 6.678, 10.081], [6.4, 3.652, 8.011], [5.002, 7.804, 5.967], [8.697, 2.614, 5.484], [0.141, 7.771, 10.346], [8.28, 0.032, 5.51], [10.304, 0.226, 9.832], [8.714, 0.603, 12.395], [3.309, 6.066, 10.815], [8.941, 0.019, 8.996], [7.339, 0.743, 11.553], [1.742, 7.314, 12.452], [6.719, 10.214, 5.914], [3.318, 1.574, 5.656], [5.481, 2.404, 7.44], [0.756, 1.296, 11.845], [10.242, 0.321, 12.792], [8.514, 4.124, 6.041], [2.324, 0.681, 9.8], [6.064, 8.851, 5.29], [6.408, 3.742, 11.193], [7.079, 7.52, 12.206], [1.253, 4.799, 7.751], [3.118, 7.479, 11.572], [6.009, 2.747, 22.196], [8.511, 9.811, 19.885], [7.474, 2.745, 23.588], [6.018, 1.093, 16.64], [9.954, 4.383, 20.294], [0.756, 6.248, 22.199], [0.757, 9.752, 22.195], [0.759, 2.751, 22.205], [8.732, 9.761, 21.998], [3.52, 8.001, 23.954], [9.753, 9.644, 18.304], [8.636, 2.958, 15.278], [-0.077, 6.266, 18.534], [6.326, 4.493, 24.018], [3.484, 9.762, 21.999], [10.208, 2.061, 16.048], [0.267, 0.948, 14.174], [3.519, 4.499, 23.965], [4.896, 7.996, 22.489], [7.479, 6.244, 23.587], [9.894, 8.077, 20.318], [1.082, 8.0, 24.007], [8.735, 2.748, 22.006], [4.89, 0.998, 22.488], [6.05, 4.404, 18.736], [6.08, 4.661, 16.668], [4.329, 1.034, 20.332], [10.14, 1.0, 22.49], [1.776, 2.251, 18.984], [5.874, 8.176, 18.539], [3.322, 9.55, 19.957], [6.332, 7.995, 24.014], [3.235, 6.257, 19.806], [5.886, 1.062, 18.722], [7.479, 9.749, 23.584], [3.39, 2.926, 19.969], [9.784, 1.016, 20.319], [7.567, 5.969, 17.907], [2.229, 6.248, 23.584], [6.006, 9.747, 22.199], [2.227, 2.749, 23.593], [8.766, 4.499, 23.962], [2.087, 4.552, 20.303], [1.075, 0.998, 24.017], [1.736, 10.338, 19.021], [6.536, 0.836, 14.157], [4.882, 6.226, 18.445], [7.247, 0.932, 20.208], [8.766, 0.997, 23.963], [2.035, 7.909, 20.262], [4.664, 4.558, 20.346], [8.698, 6.254, 19.803], [6.323, 0.998, 24.013], [0.371, 8.721, 16.578], [3.517, 1.0, 23.961], [1.078, 4.502, 24.019], [10.144, 8.0, 22.486], [8.679, 2.685, 19.836], [0.744, 8.163, 18.606], [10.143, 4.497, 22.493], [7.438, 7.871, 19.83], [8.733, 6.25, 22.002], [8.771, 8.002, 23.955], [3.486, 6.245, 22.002], [2.228, 9.752, 23.583], [3.484, 2.752, 22.007], [4.891, 4.494, 22.493], [7.22, 2.71, 18.454], [6.008, 6.243, 22.202], [0.804, 4.371, 18.703], [4.651, 7.949, 20.312], [4.694, 2.803, 18.45], [4.674, 9.829, 18.522], [5.521, 7.972, 16.571], [1.125, 1.032, 17.07], [7.877, 4.031, 14.978], [5.535, 2.406, 14.983], [2.056, 2.372, 13.608], [7.061, 9.961, 15.729], [9.999, 9.683, 16.918], [7.15, 9.831, 18.198], [7.281, 5.363, 16.682], [1.058, 3.295, 15.107], [6.778, 3.889, 14.182], [4.56, 7.927, 12.222], [9.93, 3.049, 17.932], [7.478, 4.619, 20.128], [9.239, 10.608, 16.181], [1.516, 1.03, 18.342], [3.797, 6.57, 16.584], [8.144, 5.252, 15.635], [2.771, 7.738, 18.025]]}, "run_times": ["melt and quench of 2 cells with the learned potential PET-MAD, 64 runs (164 atoms): 2,165 to 8,249 s each on 4 vCPUs (AMD EPYC, Intel Xeon).", "r²SCAN relaxation, 128 runs (164 atoms): 113 to 926 s each on 16 vCPUs (AMD EPYC, Intel Xeon).", "HSE06 single point, 4 runs (164 atoms): 850 to 1,168 s each on 16 vCPUs (Intel Xeon)."]}